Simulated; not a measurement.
{"formula": "Cs2PdAs2", "space_group": "Cmcm", "property": "band gap", "method": {"name": "HSE06, without phonons or spin–orbit coupling, but for the values that name the coupling", "program": "dft", "known_error": "In our tests on nine compounds of Pd, Pt or Ir without moments, none an oxide, fluoride or chloride, HSE06 missed the measured gap by 0.3 eV on average, either way."}, "notes": ["HSE06's band edges were sought on its k-mesh, at points where the ground state's bands lie at or near their edges, and where its own levels pointed to a narrower gap. So a place that symmetry doesn't fix is usually taken from those bands, and is only rough.", "Coordinates of k are in the reciprocal axes of the conventional cell."], "values": {"band_gap_eV": 1.41, "gap_type": "indirect", "valence_top_at": "zone-boundary point k = (0, 0, 0.5)", "conduction_bottom_at": "near k = (0.57, 0.07, 0.29)", "least_direct_gap_eV": 1.78, "least_direct_gap_at": "Γ", "band_gap_with_spin_orbit_eV": 1.4}, "structure": {"cell": {"a": 6.997, "b": 14.956, "c": 6.332}, "sites": [["Cs", "4c", 0, 0.2081, 0.25], ["Cs", "4c", 0, 0.5893, 0.25], ["Pd", "4a", 0, 0, 0], ["As", "8g", 0.1714, 0.8979, 0.25]], "relaxed_in": "r²SCAN+rVV10", "starting_structure": "a calculated one from the Materials Project"}, "ground_state": {"method": "r²SCAN+rVV10", "program": "dft", "energy_above_hull_meV_per_atom": 0, "band_gap_eV": 0.98, "magnetic_order": "none"}, "notes_on_the_results": {"notes": ["The gap with spin–orbit coupling is HSE06's, less the 0.01 eV that the coupling takes from the gap in r²SCAN on this structure."]}, "run_times": {"this_property": ["HSE06 single point with band energies (10 atoms, 48 k-points, bands at 5 k-points): 33 s on 16 vCPUs (AMD EPYC).", "r²SCAN single point, 2 runs (10 atoms): 9 s (36 k-points) and 14 s (120 k-points) on 4 vCPUs (AMD EPYC).", "r²SCAN single point with band energies, 3 runs (10 atoms, 36 k-points): from 7 s (bands at 15 k-points) to 12 s (bands at 52 k-points) on 4 vCPUs (AMD EPYC), summing to 30 s.", "r²SCAN+SOC single point with band energies (10 atoms, 36 k-points, with a search for the band edges over many further k-points): 10 s on 16 vCPUs (AMD EPYC).", "Together these used 15 vCPU-minutes.", "Of these, the runs added for a study of the band edges with spin–orbit coupling (methods run: r²SCAN, r²SCAN+SOC) used 6.2 vCPU-minutes.", "A calculation may also rest on runs that weren't added for it."]}}